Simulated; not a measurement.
{"material": "W on BeTe(001)", "family": "semiconductors under one contact", "design": {"semiconductor": "BeTe", "face": "(001)", "contact": "W"}, "name": "W on BeTe(001)", "semiconductor": "BeTe", "semiconductor_face": "(001)", "contact": "W", "contact_structure": "bcc", "contact_space_group": "Im-3m", "spin": "none, so any magnetic order is left out", "terminating_element": null, "segregated_element": null, "method": "Periodic cells of alternating semiconductor and contact, each with two interfaces and its own orientation of the contact, which takes the strain. The learned potential PET-MAD chose each cell's endings and arrangement. Our DFT code then relaxed all but the semiconductor's middle in r²SCAN (PAW, 480 eV). A barrier joins r²SCAN's Fermi level to the bulk's HSE06 band edges through the electrostatic potential in that middle, with spin–orbit coupling in the valence edge. It and the interface energy are means of the cell's two interfaces. The interface energy is against the bulk semiconductor and the strained contact, whose strain energy is the learned potential's, at the chemical potentials given, which are in the middle of any range that is left free, and against the pure element for any added atoms. That with no reservoir has each cell at the potentials that favour it least, of those that the two crystals allow. A relaxation has settled once its forces are under 0.12 eV/Å and the next step promises under 0.03 eV, or once they are under 0.35 eV/Å and two steps have gained under 0.03 eV.", "check_against_measurements": {"summary": "The calculated electron barriers were compared with 84 published values, for cleanly laid metals and a few silicides on 16 semiconductors, and their difference between two semiconductors under one contact was 0.42 eV off (root mean square), or 0.38 eV without two partly finished cases. Diamond, SiC, GaN and ZnO were then set aside, as their barriers had been 0.6 to 1.2 eV off in separate checks of changing the contact, and on the other eleven it was 0.30 eV off, against 0.58 eV for predicting none, with barriers that were 0.16 eV too low on average, and nearly 0.4 eV on ZnS, ZnTe and CdTe. The difference between two contacts on one III–V crystal was worse than predicting none, and so was that between two nitrides or other such compounds on Si or Ge. On Ge, counting a later comparison, six of the seven contacts that were calculated under 0.35 eV measure 0.49 to 0.60. The ordered alloys, InAs, GaSb, AlSb, AlP, BP, BAs, BeTe, CdSe, the polar faces of CdS, compound contacts on any of these but Si and Ge, hole barriers, interface energies and the effect of changing the face are unchecked.", "properties": {"electron barrier": {"bar": "missed, with an error in a change of 0.42 eV, against a bar of 0.40 and 1.50 for predicting no change, once two partly finished cases are counted", "least_change_taken_as_resolved": "0.45 eV"}}, "failed": {"a barrier's change between two contacts on one III–V crystal": "an error in a change of 0.22 eV, against a bar of 0.40 and 0.17 for predicting no change", "a barrier's change between two nitrides or other such compounds on Si or Ge": "an error in a change of 0.36 eV, against a bar of 0.40 and 0.26 for predicting no change"}}, "notes": ["every interface is clean and at 0 K; the search lets the outer 3 to 4 Å of each crystal mix, which for a reactive metal can take up most or all of the contact, as that may be only 11 Å thick", "the search is short and can miss the lowest arrangement, and the barriers have no image lowering or band bending", "the k-mesh is shifted to leave out the zone's centre, so states at a band's very edge aren't sampled; a negative barrier means that the Fermi level lies in the band, and its size is rough", "VASP supplied the band edges' small steps from the k-mesh to the true extrema, and the spin–orbit shift"], "caution": "Some of these results are doubtful; see the notes after them.", "electron_barrier_eV": 2.29, "hole_barrier_eV": 0.12, "hse06_band_gap_eV": 2.41, "interface_energy_J_per_m2": 2.37, "interface_energy_with_no_reservoir_J_per_m2": 2.73, "values_are": "means over the cells", "cells_without_a_result": 0, "barrier_standard_error_eV": 0.1, "barrier_standard_error_is": "from these cells' scatter", "chemical_potentials_against_the_elements_eV": {"Be": -0.47, "Te": -0.47, "W": 0.0}, "cells": [{"contact_face": "(100)", "contact_strains_percent": [-0.1, -0.1], "area_angstrom2": 80.1, "formula": "Be39Te47W64", "electron_barrier_eV": 2.39, "hole_barrier_eV": 0.02, "interface_energy_J_per_m2": 2.35, "rough_electron_barriers_at_the_semiconductors_upper_and_lower_faces_from_the_field_in_its_middle_eV": [2.33, 2.45], "k_mesh": [4, 4, 1], "largest_force_eV_per_angstrom": 0.069, "relaxation_settled": true, "thickest_mixed_layer_angstrom": 0.0, "contact_atoms": 64, "contact_atoms_over_3.6_angstrom_from_the_semiconductors": 38, "structure_from_the_learned_potential": {"lattice_angstrom": [[4.002, 8.005, 0.0], [-8.005, 4.002, 0.0], [-2.026, 3.838, 38.561]], "species": ["W", "W", "W", "W", "W", "W", "W", "W", "W", "W", "W", "W", "W", "W", "W", "W", "W", "W", "W", "W", "W", "W", "W", "W", "Be", "Be", "Te", "Te", "Te", "Te", "Te", "Te", "Be", "Be", "Be", "Te", "Te", "Te", "Te", "Te", "Be", "Be", "Be", "Be", "Be", "Te", "Te", "Te", "Te", "Te", "Be", "Be", "Be", "Be", "Be", "Te", "Te", "Te", "Te", "Te", "Be", "Be", "Be", "Be", "Be", "Te", "Te", "Te", "Te", "Te", "Be", "Be", "Be", "Be", "Be", "Te", "Te", "Te", "Te", "Te", "Be", "Be", "Be", "Be", "Be", "Te", "Te", "Te", "Te", "Te", "Be", "Be", "Be", "Be", "Be", "Te", "Te", "Te", "Te", "Te", "Be", "Be", "Be", "Te", "Te", "Te", "Te", "Te", "Te", "Be", "W", "W", "W", "W", "W", "W", "W", "W", "W", "W", "W", "W", "W", "W", "W", "W", "W", "W", "W", "W", "W", "W", "W", "W", "W", "W", "W", "W", "W", "W", "W", "W", "W", "W", "W", "W", "W", "W", "W", "W"], "cartesian_positions_angstrom": [[-4.304, 6.626, -16.892], [2.69, 5.63, -16.888], [-1.316, 7.622, -16.876], [0.681, 1.627, -16.881], [1.677, 8.631, -16.875], [-0.318, 4.635, -16.875], [-2.321, 10.627, -16.86], [-3.323, 3.631, -16.853], [1.686, 3.651, -15.301], [3.665, 7.633, -15.308], [-5.319, 4.625, -15.293], [-1.354, 2.645, -15.279], [-0.343, 9.642, -15.253], [0.694, 6.639, -15.261], [-2.286, 5.616, -15.249], [-3.307, 8.611, -15.217], [-4.287, 6.57, -13.818], [0.648, 1.674, -13.787], [1.63, 8.737, -13.75], [-5.27, 9.654, -13.768], [-1.161, 7.56, -13.716], [-2.354, 10.632, -13.682], [-0.306, 4.61, -13.688], [-3.326, 3.625, -13.607], [3.652, 7.759, -12.817], [-5.443, 4.628, -12.807], [-6.196, 7.592, -12.167], [-0.456, 9.606, -11.939], [-1.288, 2.566, -11.937], [-0.243, 6.172, -11.339], [-3.743, 5.486, -11.297], [-3.971, 10.08, -11.276], [1.893, 6.158, -9.832], [-5.54, 5.926, -9.543], [-1.873, 5.948, -9.525], [1.968, 8.118, -8.557], [-6.013, 3.912, -8.526], [-2.013, 8.08, -8.529], [-5.984, 8.049, -8.496], [-1.982, 3.882, -8.437], [3.97, 8.02, -7.144], [-0.012, 7.993, -7.125], [-4.005, 4.003, -7.083], [-3.925, 8.023, -7.055], [-0.04, 3.99, -7.031], [-0.007, 9.995, -5.654], [-4.008, 6.008, -5.65], [-4.003, 10.032, -5.66], [0.005, 1.98, -5.65], [0.01, 6.009, -5.652], [2.001, 6.004, -4.245], [-2.001, 2.001, -4.245], [-2.001, 6.004, -4.245], [-2.001, 10.006, -4.245], [-6.004, 6.004, -4.245], [2.001, 8.005, -2.83], [-2.001, 4.002, -2.83], [-2.001, 8.005, -2.83], [-6.004, 4.002, -2.83], [-6.004, 8.005, -2.83], [-4.002, 8.005, -1.415], [0.0, 0.0, -1.415], [0.0, 4.002, -1.415], [0.0, 8.005, -1.415], [-4.002, 4.002, -1.415], [-4.002, 10.006, 0.0], [0.0, 2.001, 0.0], [0.0, 6.004, 0.0], [0.0, 10.006, 0.0], [-4.002, 6.004, 0.0], [-2.001, 6.004, 1.415], [-2.001, 10.006, 1.415], [-6.004, 6.004, 1.415], [2.001, 6.004, 1.415], [-2.001, 2.001, 1.415], [-2.001, 8.005, 2.83], [-6.004, 4.002, 2.83], [-6.004, 8.005, 2.83], [2.001, 8.005, 2.83], [-2.001, 4.002, 2.83], [0.0, 4.002, 4.245], [0.0, 8.005, 4.245], [-4.002, 4.002, 4.245], [-4.002, 8.005, 4.245], [4.002, 8.005, 4.245], [0.005, 6.01, 5.647], [-0.007, 10.001, 5.645], [-4.009, 6.015, 5.667], [-3.99, 9.991, 5.675], [-0.012, 1.998, 5.637], [-2.021, 1.906, 7.047], [-1.984, 6.102, 7.073], [-6.037, 6.015, 7.087], [-1.965, 9.976, 7.117], [1.988, 5.996, 7.113], [-2.032, 3.992, 8.455], [1.963, 3.978, 8.503], [-6.108, 4.005, 8.5], [2.185, 8.0, 8.512], [-2.0, 8.012, 8.582], [-4.092, 4.198, 9.538], [0.134, 7.804, 9.579], [-0.045, 4.11, 9.754], [0.217, 5.977, 11.354], [-4.137, 7.978, 11.575], [0.524, 9.261, 11.948], [-0.205, 2.669, 11.98], [-4.203, 4.606, 12.002], [-3.497, 11.32, 12.009], [-2.265, 8.46, 12.887], [-1.288, 10.572, 13.721], [-6.394, 5.33, 13.77], [-2.413, 3.317, 13.783], [2.699, 8.599, 13.78], [-0.317, 7.407, 13.811], [-3.38, 6.488, 13.832], [0.664, 4.516, 13.837], [-4.316, 9.483, 13.872], [-1.339, 5.432, 15.306], [1.68, 6.485, 15.33], [-5.362, 7.457, 15.325], [-2.331, 8.466, 15.356], [-0.333, 2.466, 15.361], [-3.338, 11.483, 15.371], [0.66, 9.458, 15.37], [-4.341, 4.464, 15.374], [-1.341, 10.463, 16.929], [-6.345, 5.467, 16.941], [2.661, 8.466, 16.949], [-2.342, 3.463, 16.943], [-3.343, 6.463, 16.949], [-0.342, 7.457, 16.95], [-4.347, 9.463, 16.96], [0.658, 4.466, 16.959], [1.659, 6.462, 18.512], [-5.345, 7.465, 18.514], [-2.342, 8.462, 18.513], [-1.342, 5.464, 18.508], [-0.339, 2.464, 18.523], [-3.344, 11.466, 18.52], [-4.344, 4.465, 18.523], [0.659, 9.464, 18.52], [-0.339, 7.466, 20.113], [0.66, 4.461, 20.121], [-4.342, 9.466, 20.12], [-3.346, 6.466, 20.117], [-2.343, 3.464, 20.111], [2.664, 8.465, 20.129], [-6.347, 5.463, 20.122], [-1.342, 10.467, 20.114]]}, "structure_relaxed_in_r2scan": {"lattice_angstrom": [[4.002, 8.005, 0.0], [-8.005, 4.002, 0.0], [-2.063, 3.845, 38.576]], "species": ["W", "W", "W", "W", "W", "W", "W", "W", "W", "W", "W", "W", "W", "W", "W", "W", "W", "W", "W", "W", "W", "W", "W", "W", "Be", "Be", "Te", "Te", "Te", "Te", "Te", "Te", "Be", "Be", "Be", "Te", "Te", "Te", "Te", "Te", "Be", "Be", "Be", "Be", "Be", "Te", "Te", "Te", "Te", "Te", "Be", "Be", "Be", "Be", "Be", "Te", "Te", "Te", "Te", "Te", "Be", "Be", "Be", "Be", "Be", "Te", "Te", "Te", "Te", "Te", "Be", "Be", "Be", "Be", "Be", "Te", "Te", "Te", "Te", "Te", "Be", "Be", "Be", "Be", "Be", "Te", "Te", "Te", "Te", "Te", "Be", "Be", "Be", "Be", "Be", "Te", "Te", "Te", "Te", "Te", "Be", "Be", "Be", "Te", "Te", "Te", "Te", "Te", "Te", "Be", "W", "W", "W", "W", "W", "W", "W", "W", "W", "W", "W", "W", "W", "W", "W", "W", "W", "W", "W", "W", "W", "W", "W", "W", "W", "W", "W", "W", "W", "W", "W", "W", "W", "W", "W", "W", "W", "W", "W", "W"], "cartesian_positions_angstrom": [[-4.276, 6.627, -16.907], [2.722, 5.627, -16.916], [-1.281, 7.623, -16.884], [0.711, 1.63, -16.909], [1.709, 8.632, -16.902], [-0.288, 4.636, -16.886], [-2.288, 10.627, -16.886], [-3.294, 3.63, -16.875], [1.718, 3.646, -15.3], [3.703, 7.635, -15.316], [-5.296, 4.623, -15.281], [-1.323, 2.634, -15.289], [-0.306, 9.639, -15.25], [0.734, 6.637, -15.269], [-2.26, 5.618, -15.273], [-3.28, 8.603, -15.247], [-4.269, 6.569, -13.831], [0.669, 1.688, -13.826], [1.662, 8.728, -13.787], [-5.232, 9.66, -13.812], [-1.125, 7.503, -13.71], [-2.331, 10.613, -13.722], [-0.346, 4.611, -13.685], [-3.242, 3.65, -13.646], [3.705, 7.785, -12.804], [-5.473, 4.611, -12.744], [-6.151, 7.628, -12.203], [-0.464, 9.568, -11.986], [-1.262, 2.573, -11.922], [-0.259, 6.147, -11.314], [-3.758, 5.518, -11.301], [-4.011, 10.111, -11.276], [1.854, 6.148, -9.806], [-5.555, 5.92, -9.525], [-1.914, 5.934, -9.561], [1.958, 8.111, -8.529], [-6.024, 3.909, -8.506], [-2.03, 8.058, -8.518], [-6.007, 8.041, -8.491], [-2.005, 3.89, -8.416], [3.966, 8.015, -7.115], [-0.022, 7.993, -7.109], [-4.02, 3.996, -7.058], [-3.946, 8.019, -7.046], [-0.05, 3.986, -7.021], [-0.011, 9.992, -5.65], [-4.01, 6.01, -5.648], [-4.006, 10.022, -5.657], [0.002, 1.984, -5.645], [0.004, 6.005, -5.651], [2.001, 6.004, -4.245], [-2.001, 2.001, -4.245], [-2.001, 6.004, -4.245], [-2.001, 10.006, -4.245], [-6.004, 6.004, -4.245], [2.001, 8.005, -2.83], [-2.001, 4.002, -2.83], [-2.001, 8.005, -2.83], [-6.004, 4.002, -2.83], [-6.004, 8.005, -2.83], [-4.002, 8.005, -1.415], [0.0, 0.0, -1.415], [0.0, 4.002, -1.415], [0.0, 8.005, -1.415], [-4.002, 4.002, -1.415], [-4.002, 10.006, 0.0], [0.0, 2.001, 0.0], [0.0, 6.004, 0.0], [0.0, 10.006, 0.0], [-4.002, 6.004, 0.0], [-2.001, 6.004, 1.415], [-2.001, 10.006, 1.415], [-6.004, 6.004, 1.415], [2.001, 6.004, 1.415], [-2.001, 2.001, 1.415], [-2.001, 8.005, 2.83], [-6.004, 4.002, 2.83], [-6.004, 8.005, 2.83], [2.001, 8.005, 2.83], [-2.001, 4.002, 2.83], [0.0, 4.002, 4.245], [0.0, 8.005, 4.245], [-4.002, 4.002, 4.245], [-4.002, 8.005, 4.245], [4.002, 8.005, 4.245], [0.009, 6.006, 5.651], [-0.003, 10.0, 5.643], [-4.015, 6.016, 5.665], [-3.991, 9.989, 5.678], [-0.011, 1.998, 5.64], [-2.02, 1.897, 7.026], [-1.993, 6.077, 7.04], [-6.038, 6.005, 7.076], [-1.962, 9.998, 7.094], [1.996, 6.0, 7.104], [-2.04, 3.981, 8.437], [1.948, 3.98, 8.51], [-6.109, 4.003, 8.494], [2.19, 8.002, 8.509], [-1.985, 8.001, 8.549], [-4.087, 4.204, 9.531], [0.136, 7.696, 9.491], [-0.071, 4.168, 9.72], [0.272, 5.973, 11.371], [-4.075, 7.981, 11.54], [0.564, 9.272, 12.028], [-0.227, 2.703, 12.054], [-4.193, 4.649, 11.99], [-3.52, 11.306, 12.02], [-2.221, 8.461, 12.839], [-1.289, 10.635, 13.758], [-6.376, 5.315, 13.8], [-2.464, 3.356, 13.805], [2.725, 8.584, 13.811], [-0.306, 7.4, 13.853], [-3.391, 6.496, 13.845], [0.658, 4.551, 13.87], [-4.31, 9.459, 13.891], [-1.349, 5.447, 15.338], [1.674, 6.487, 15.361], [-5.362, 7.462, 15.34], [-2.339, 8.474, 15.352], [-0.333, 2.485, 15.324], [-3.345, 11.476, 15.353], [0.648, 9.463, 15.343], [-4.351, 4.474, 15.374], [-1.343, 10.467, 16.948], [-6.351, 5.475, 16.952], [2.662, 8.469, 16.958], [-2.347, 3.472, 16.953], [-3.35, 6.466, 16.971], [-0.342, 7.464, 16.974], [-4.35, 9.471, 16.976], [0.655, 4.471, 16.975], [1.651, 6.468, 18.521], [-5.351, 7.474, 18.521], [-2.346, 8.468, 18.522], [-1.349, 5.476, 18.512], [-0.348, 2.475, 18.507], [-3.346, 11.474, 18.516], [-4.348, 4.473, 18.517], [0.658, 9.471, 18.505], [-0.341, 7.471, 20.129], [0.65, 4.468, 20.129], [-4.345, 9.47, 20.126], [-3.351, 6.472, 20.127], [-2.347, 3.468, 20.109], [2.662, 8.471, 20.129], [-6.352, 5.468, 20.133], [-1.344, 10.47, 20.125]]}}, {"contact_face": "(110)", "contact_strains_percent": [3.1, -2.8], "area_angstrom2": 64.1, "formula": "Be30Te36W54", "electron_barrier_eV": 2.18, "hole_barrier_eV": 0.22, "interface_energy_J_per_m2": 2.39, "rough_electron_barriers_at_the_semiconductors_upper_and_lower_faces_from_the_field_in_its_middle_eV": [2.24, 2.13], "k_mesh": [4, 4, 1], "largest_force_eV_per_angstrom": 0.093, "relaxation_settled": true, "thickest_mixed_layer_angstrom": 0.0, "contact_atoms": 54, "contact_atoms_over_3.6_angstrom_from_the_semiconductors": 36, "structure_from_the_learned_potential": {"lattice_angstrom": [[8.005, 0.0, 0.0], [0.0, 8.005, 0.0], [-4.932, -3.435, 38.642]], "species": ["W", "W", "W", "W", "W", "W", "W", "W", "W", "W", "W", "W", "W", "W", "W", "W", "W", "W", "Te", "Te", "Te", "Te", "Be", "Be", "Be", "Te", "Te", "Te", "Te", "Be", "Be", "Be", "Be", "Te", "Te", "Te", "Te", "Be", "Be", "Be", "Be", "Te", "Te", "Te", "Te", "Be", "Be", "Be", "Be", "Te", "Te", "Te", "Te", "Be", "Be", "Be", "Be", "Te", "Te", "Te", "Te", "Be", "Be", "Be", "Be", "Te", "Te", "Te", "Te", "Be", "Be", "Be", "Be", "Te", "Te", "Te", "Te", "Be", "Be", "Te", "Te", "Te", "Te", "Be", "W", "W", "W", "W", "W", "W", "W", "W", "W", "W", "W", "W", "W", "W", "W", "W", "W", "W", "W", "W", "W", "W", "W", "W", "W", "W", "W", "W", "W", "W", "W", "W", "W", "W", "W", "W"], "cartesian_positions_angstrom": [[3.37, 3.775, -15.85], [6.068, 4.661, -15.9], [6.0, 7.352, -15.902], [3.357, 6.466, -15.824], [6.034, 2.003, -15.846], [0.694, 0.232, -15.852], [0.708, 5.546, -15.822], [3.354, 1.118, -15.788], [0.709, 2.889, -15.788], [7.292, 6.494, -13.765], [2.088, 4.673, -13.597], [4.774, 5.517, -13.766], [7.32, 1.075, -13.689], [4.748, 2.93, -13.692], [1.975, 7.335, -13.596], [2.034, 2.0, -13.588], [7.418, 3.766, -13.515], [4.644, 0.236, -13.516], [0.318, 5.634, -11.499], [7.873, 2.046, -11.23], [3.743, 6.364, -11.494], [4.12, 1.961, -11.246], [1.993, 1.999, -9.986], [2.022, 6.001, -9.726], [5.998, 2.007, -9.544], [6.011, 4.131, -8.538], [2.053, 3.962, -8.481], [1.96, 0.036, -8.483], [5.992, 7.886, -8.54], [7.944, 4.001, -7.092], [4.102, 3.991, -7.064], [4.064, 0.003, -7.088], [7.906, 0.008, -7.07], [3.998, 6.003, -5.662], [4.007, 1.992, -5.656], [0.007, 6.002, -5.662], [-0.002, 2.006, -5.663], [6.004, 2.001, -4.245], [6.004, 6.004, -4.245], [2.001, 2.001, -4.245], [2.001, 6.004, -4.245], [6.004, 4.002, -2.83], [6.004, 8.005, -2.83], [2.001, 4.002, -2.83], [2.001, 8.005, -2.83], [0.0, 0.0, -1.415], [0.0, 4.002, -1.415], [4.002, 0.0, -1.415], [4.002, 4.002, -1.415], [0.0, 2.001, 0.0], [0.0, 6.004, 0.0], [4.002, 2.001, 0.0], [4.002, 6.004, 0.0], [2.001, 6.004, 1.415], [2.001, 2.001, 1.415], [6.004, 6.004, 1.415], [6.004, 2.001, 1.415], [2.001, 8.005, 2.83], [2.001, 4.002, 2.83], [6.004, 8.005, 2.83], [6.004, 4.002, 2.83], [4.002, 4.002, 4.245], [4.002, 0.0, 4.245], [8.005, 4.002, 4.245], [8.005, 0.0, 4.245], [3.993, 6.011, 5.644], [4.0, 1.994, 5.668], [-0.005, 6.008, 5.642], [0.015, 1.993, 5.669], [1.989, 6.051, 7.074], [2.012, 1.991, 7.119], [6.007, 2.002, 7.084], [5.994, 5.955, 7.071], [2.057, 4.052, 8.444], [6.2, -0.037, 8.462], [1.945, 7.998, 8.66], [5.827, 3.978, 8.554], [-0.05, 4.304, 9.343], [4.119, 7.623, 9.31], [4.534, 6.363, 11.622], [7.246, 1.505, 11.648], [2.669, 2.868, 11.696], [0.058, 5.342, 11.652], [2.722, 0.412, 12.19], [1.111, 1.274, 13.77], [6.443, 3.026, 13.83], [3.763, 4.749, 13.802], [1.139, 6.639, 13.839], [1.127, 3.963, 13.821], [3.857, 2.086, 13.99], [6.386, 5.693, 13.787], [6.394, 0.328, 13.9], [3.777, 7.462, 14.007], [2.429, 5.678, 16.06], [-0.22, 2.145, 16.032], [-0.236, 4.805, 16.05], [-0.22, 7.464, 16.034], [2.445, 3.01, 16.076], [5.112, 3.922, 16.069], [2.425, 0.359, 16.127], [5.147, 1.229, 16.138], [5.1, 6.559, 16.119], [3.768, 7.459, 18.334], [1.098, 6.572, 18.314], [6.446, 5.685, 18.314], [3.78, 2.132, 18.326], [1.099, 1.239, 18.31], [6.45, 0.353, 18.32], [3.772, 4.792, 18.314], [1.104, 3.911, 18.302], [6.448, 3.022, 18.314], [2.445, 0.348, 20.563], [-0.239, 7.461, 20.558], [5.107, 6.574, 20.571], [2.442, 3.02, 20.542], [-0.233, 2.127, 20.542], [5.108, 1.237, 20.574], [2.443, 5.687, 20.558], [-0.239, 4.796, 20.557], [5.107, 3.909, 20.571]]}, "structure_relaxed_in_r2scan": {"lattice_angstrom": [[8.005, 0.0, 0.0], [0.0, 8.005, 0.0], [-4.943, -3.445, 38.639]], "species": ["W", "W", "W", "W", "W", "W", "W", "W", "W", "W", "W", "W", "W", "W", "W", "W", "W", "W", "Te", "Te", "Te", "Te", "Be", "Be", "Be", "Te", "Te", "Te", "Te", "Be", "Be", "Be", "Be", "Te", "Te", "Te", "Te", "Be", "Be", "Be", "Be", "Te", "Te", "Te", "Te", "Be", "Be", "Be", "Be", "Te", "Te", "Te", "Te", "Be", "Be", "Be", "Be", "Te", "Te", "Te", "Te", "Be", "Be", "Be", "Be", "Te", "Te", "Te", "Te", "Be", "Be", "Be", "Be", "Te", "Te", "Te", "Te", "Be", "Be", "Te", "Te", "Te", "Te", "Be", "W", "W", "W", "W", "W", "W", "W", "W", "W", "W", "W", "W", "W", "W", "W", "W", "W", "W", "W", "W", "W", "W", "W", "W", "W", "W", "W", "W", "W", "W", "W", "W", "W", "W", "W", "W"], "cartesian_positions_angstrom": [[3.361, 3.778, -15.856], [6.054, 4.666, -15.895], [6.005, 7.344, -15.896], [3.353, 6.456, -15.848], [6.03, 2.003, -15.861], [0.694, 0.227, -15.855], [0.703, 5.552, -15.844], [3.358, 1.11, -15.817], [0.694, 2.894, -15.815], [7.309, 6.466, -13.744], [2.056, 4.664, -13.626], [4.747, 5.545, -13.745], [7.367, 1.077, -13.696], [4.694, 2.928, -13.7], [1.984, 7.351, -13.633], [2.027, 2.008, -13.589], [7.383, 3.762, -13.585], [4.669, 0.24, -13.588], [0.265, 5.637, -11.459], [7.882, 2.027, -11.235], [3.763, 6.342, -11.461], [4.114, 1.963, -11.254], [1.996, 2.0, -9.966], [2.01, 6.002, -9.73], [6.005, 2.001, -9.539], [6.026, 4.125, -8.545], [2.054, 3.962, -8.482], [1.954, 0.037, -8.483], [5.978, 7.88, -8.545], [7.954, 3.995, -7.085], [4.103, 3.991, -7.067], [4.054, 0.006, -7.082], [7.905, 0.01, -7.07], [3.998, 6.004, -5.666], [4.007, 1.996, -5.66], [0.004, 6.002, -5.668], [-0.004, 2.005, -5.661], [6.004, 2.001, -4.245], [6.004, 6.004, -4.245], [2.001, 2.001, -4.245], [2.001, 6.004, -4.245], [6.004, 4.002, -2.83], [6.004, 8.005, -2.83], [2.001, 4.002, -2.83], [2.001, 8.005, -2.83], [0.0, 0.0, -1.415], [0.0, 4.002, -1.415], [4.002, 0.0, -1.415], [4.002, 4.002, -1.415], [0.0, 2.001, 0.0], [0.0, 6.004, 0.0], [4.002, 2.001, 0.0], [4.002, 6.004, 0.0], [2.001, 6.004, 1.415], [2.001, 2.001, 1.415], [6.004, 6.004, 1.415], [6.004, 2.001, 1.415], [2.001, 8.005, 2.83], [2.001, 4.002, 2.83], [6.004, 8.005, 2.83], [6.004, 4.002, 2.83], [4.002, 4.002, 4.245], [4.002, 0.0, 4.245], [8.005, 4.002, 4.245], [8.005, 0.0, 4.245], [3.999, 6.014, 5.656], [4.008, 1.996, 5.671], [0.006, 6.013, 5.651], [0.029, 1.996, 5.674], [1.999, 6.045, 7.075], [2.027, 2.008, 7.12], [6.023, 2.013, 7.068], [6.008, 5.961, 7.061], [2.083, 4.059, 8.466], [6.249, -0.016, 8.459], [1.964, 8.014, 8.702], [5.837, 3.985, 8.549], [-0.039, 4.276, 9.319], [4.158, 7.663, 9.221], [4.626, 6.293, 11.651], [7.197, 1.589, 11.653], [2.62, 2.85, 11.715], [0.12, 5.411, 11.633], [2.516, 0.31, 12.13], [1.063, 1.266, 13.802], [6.394, 2.995, 13.863], [3.75, 4.734, 13.839], [1.123, 6.651, 13.844], [1.083, 3.976, 13.825], [3.819, 2.068, 13.957], [6.419, 5.668, 13.786], [6.388, 0.319, 13.881], [3.755, 7.43, 13.95], [2.414, 5.671, 16.058], [-0.249, 2.131, 16.033], [-0.252, 4.796, 16.061], [-0.25, 7.456, 16.046], [2.421, 2.998, 16.072], [5.082, 3.91, 16.078], [2.41, 0.347, 16.101], [5.112, 1.214, 16.112], [5.08, 6.547, 16.103], [3.753, 7.45, 18.317], [1.087, 6.563, 18.316], [6.428, 5.674, 18.313], [3.757, 2.122, 18.316], [1.079, 1.226, 18.305], [6.428, 0.334, 18.31], [3.748, 4.78, 18.303], [1.08, 3.896, 18.302], [6.425, 3.008, 18.317], [2.426, 0.339, 20.551], [-0.254, 7.446, 20.545], [5.09, 6.56, 20.547], [2.417, 3.012, 20.539], [-0.249, 2.111, 20.536], [5.09, 1.225, 20.548], [2.426, 5.679, 20.536], [-0.253, 4.786, 20.547], [5.088, 3.895, 20.548]]}}], "notes_on_the_results": {"notes": ["in cells 1 and 2 the two interfaces together are rich in the semiconductor's anions, as the search could choose among a face's endings and add atoms; a real contact with fewer to draw on could have another barrier", "at hole barriers under 0.00 eV the Fermi level is inside r²SCAN's own valence band, whose holes may hold the barrier up", "the search could add or remove atoms at the chemical potentials given, as if from a reservoir, and the interface energy includes what that gained; had the two crystals been their only source, with pure elements left over, the same cells would give 2.73 J/m², or less if those elements reacted in turn"]}, "run_times": ["structure search with the learned potential PET-MAD, 4 runs (85 to 155 atoms): 414 to 628 s each on 16 vCPUs (AMD EPYC).", "r²SCAN relaxation in our DFT code, 2 runs (120 to 150 atoms): 183 to 199 s each on 16 vCPUs (AMD EPYC).", "r²SCAN single point in our DFT code (150 atoms): 455 s on 60 vCPUs (AMD EPYC).", "r²SCAN single point in our DFT code (120 atoms): 182 s on 16 vCPUs (AMD EPYC)."]}